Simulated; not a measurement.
{"formula": "BaCeCl4", "space_group": "C2/c", "property": "relaxed structure and formation energy", "method": {"name": "r²SCAN+U (U = 1 eV on Ce)", "program": "dft", "known_error": "On oxides and halides of Ce and uranium in our tests, it missed measured formation enthalpies by 0.04 eV per atom on average."}, "notes": ["A learned potential took the relaxation's first steps, and DFT finished it. No distortion of lower symmetry was looked for, except any that an order of spins or orbitals brings, so the crystal may be unstable against one.", "The hull is built from a list of measured and predicted phases of these elements, in the same method. Most of those were relaxed by a learned potential and then loosely by DFT, which in a few left the potential's cell as it was.", "The energies of the metals with a U, and of O₂, F₂ and Cl₂, each have a shift that is fitted to measured formation enthalpies.", "A label such as Cl1 counts that element's sites, in the structure's order.", "The formation energy is relative to bcc Ba, Ce's fitted energy and Cl₂'s fitted energy.", "Our list of phases has no other structure of this formula, so none was compared.", "Its gap is called direct or indirect in the zone of the magnetic cell, which is twice as large as the crystal's primitive cell and folds its bands.", "In our tests on UO₂, CeO₂ and CeF₃, the gap in r²SCAN+U was about 1 to 3 eV too narrow (against the measured gaps in Chen and Kaltsoyannis, J. Phys. Chem. C 126, 11426, 2022; Lukens et al., Chemical Science, 2023; and Itoh et al., Journal of Luminescence, 2009).", "r²SCAN+U can choose the wrong magnetic order, or give one to a crystal that really has none."], "caution": "Some of these results are doubtful; see the notes after them.", "values": {"formation_energy_eV_per_atom": -2.697, "energy_above_hull_meV_per_atom": 16, "band_gap_eV": 0.08, "gap_is_direct": true, "least_direct_gap_eV": 0.08, "density_g_per_cm3": 3.84, "volume_Å3_per_atom": 30.21, "magnetic_order": "antiferromagnetic", "kind_of_order_is_decided_in_this_method": false, "net_moment_μB_per_formula_unit": 0.0, "dimensions_of_bonding": 3, "is_polar": false, "nearest_neighbours_Å": {"Ce–Cl": 2.99, "Ba–Cl": 3.16}, "neighbours": {"Ba": "8 Cl (4 at 3.16, 2 at 3.17 and 2 at 3.21 Å)", "Ce": "8 Cl (2 at 2.99 and 6 at 3.01 Å) and 2 Ce at 3.44 Å [CeCl₈ square antiprism]", "Cl1": "2 Ce at 3.01 Å and 2 Ba at 3.16 and 3.17 Å", "Cl2": "2 Ce at 2.99 and 3.01 Å and 2 Ba at 3.16 and 3.21 Å"}, "lowest_mixture_of_other_formulas": [{"formula": "Ba4Ce3Cl16", "space_group": "R-3", "share_of_atoms": 0.958, "formation_energy_eV_per_atom": -2.831, "structure_is_by_analogy": true}, {"formula": "Ce", "share_of_atoms": 0.042}], "energy_above_that_mixture_meV_per_atom": 16}, "structure": {"cell": {"a": 9.414, "b": 13.418, "c": 6.877, "beta": 123.43}, "sites": [["Ba", "4e", 0, 0.1372, 0.25], ["Ce", "4e", 0, 0.5051, 0.25], ["Cl", "8f", 0.1134, 0.3281, 0.5724], ["Cl", "8f", 0.2041, 0.0583, 0.7693]], "relaxed_in": "r²SCAN+U (U = 1 eV on Ce)", "before_relaxation": {"source": "a calculated one from the Alexandria database", "space_group": "C2/c", "cell": {"a": 9.442, "b": 13.508, "c": 6.864, "beta": 123.38}, "sites": [["Ba", "4e", 0, 0.1374, 0.25], ["Ce", "4e", 0, 0.5045, 0.25], ["Cl", "8f", 0.1121, 0.3299, 0.5729], ["Cl", "8f", 0.2069, 0.0582, 0.7721]]}}, "notes_on_the_results": {"notes": ["Two compounds that might be among its lowest competing phases, Ba₉Ce₆Cl₃₄ (structure by analogy, space group I4/m, with 49 atoms in its primitive cell) and Ba₈Ce₇Cl₃₄ (structure by analogy, space group I4/m, with 49 atoms in its primitive cell), went uncalculated, so the energy above the hull may be too low.", "Through its 8 Cl, Ba shares faces with 2 Ce, edges with 4 Ba and 3 Ce, and corners with 4 Ce. Through its 8 Cl, Ce shares faces with 2 Ba and 2 Ce, edges with 3 Ba, and corners with 4 Ba.", "The relaxed crystal is itself among the listed phases, one built by analogy.", "The lowest calculated mixture of competing phases rests on the fitted energy of Ce, with which that metal's compounds are usually off by 0.1 eV for each of its atoms, and seldom by over 0.3. Alloys and other metal-rich compounds of Ce are left out in r²SCAN+U, and one of them might lower the mixture.", "The magnetic order is undecided, since the lowest states are too close to rank with confidence.", "Occupations of the f shells' natural orbitals, out of 1 for each spin, with U = 1 eV on Ce: Ce, majority 0.98, 0.30, 0.01 × 4, 0.00 and minority 0.01 × 3, 0.00 × 4.", "The electrons with a U may settle in several states, and this is the lowest that a search found in this cell. The orbitals with a U have less symmetry than the starting structure, and the atoms were free to follow. The moment on Ce is the spin alone, without the orbital moment, which opposes the spin and is usually larger."]}, "run_times": {"relaxation_and_ground_state": ["The learned potential PET-MAD, first guess at the structure, which DFT may not use (12 atoms): 11 s on 4 vCPUs (Intel Xeon).", "r²SCAN+U single point, 3 runs (12 atoms): from 74 s to 2.4 min (both of those: 36 k-points, spin-polarised) on 4 vCPUs, summing to 5.0 min.", "r²SCAN+U single point, 12 runs (spin-polarised, light settings): from 11 s (24 atoms, 8 k-points) to 88 s (12 atoms, 60 k-points) on 16 vCPUs, summing to 10 min.", "r²SCAN+U single point, 2 runs (24 atoms, 144 k-points, spin-polarised): 8.2 to 12 min each on 32 vCPUs (Intel Xeon).", "r²SCAN+U search for the lowest filling of the orbitals, 2 runs (spin-polarised, light settings): 3.1 min (12 atoms, 12 k-points) and 5.5 min (24 atoms, 6 k-points) on 4 vCPUs (Intel Xeon).", "r²SCAN+U relaxation, 3 runs (12 atoms, spin-polarised): from 7.8 min (120 k-points, 6 steps) to 19 min (288 k-points, 5 steps) on 16 vCPUs (Intel Xeon), summing to 42 min.", "r²SCAN+U relaxation (12 atoms, 252 k-points, spin-polarised, 4 steps): 12 min on 32 vCPUs (Intel Xeon).", "r²SCAN+U relaxation, with its SCF unconverged (12 atoms, 252 k-points, spin-polarised, 4 steps): 12 min on 16 vCPUs (Intel Xeon).", "r²SCAN+U single point with band energies, 2 runs (24 atoms, 144 k-points, spin-polarised): 3.4 min (bands at 194 k-points) and 5.0 min (bands at 16 k-points) on 16 vCPUs.", "Together these used 38 vCPU-hours."]}}